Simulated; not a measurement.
{"reaction": "Ge(NEt2)4 + NH3 → Ge(NH2)(NEt2)3 + HNEt2", "what": "Exchange of NEt2 in tetrakis(diethylamino)germane with NH3, in the gas", "ligands": {"NEt2": "diethylamido", "NH2": "amido"}, "about": "Each species is calculated as one uncharged molecule in vacuum, in its lowest form found, whatever its form in a real solid, liquid or vapour. Molecules are chosen to fill series, and some have never been made.", "series": ["Exchange of NEt2 in M(NEt2)4 with NH3, in the gas", "Exchange of X in GeX4 with NH3, in the gas", "Exchange of NEt2 in Ge(NEt2)4 with a co-reactant, in the gas"], "method": {"program": "The DFT code, in Gaussian basis sets, with all electrons and scalar relativity (X2C).", "structures": "Shapes, conformers and spins were searched with the learned potential OrbMol-v2. The lowest few of each spin were then relaxed in PBE0-D3(BJ), which also gave the harmonic vibrations. That used x2c-TZVPPall on C and H, and the energies' basis on other atoms.", "energies": "Single points on those structures, each with a search for lower electronic states, in x2c-TZVPPall (quadruple zeta from K on) with added diffuse functions, and with no counterpoise correction. Open shells are unrestricted, and so is a singlet where that lowers it. Each species has the spin that is lowest in ωB97M-V, which is the main method. ωB97M(2) is a double hybrid.", "thermal_terms": "An ideal gas at 1 bar, of rigid rotors with PBE0-D3(BJ)'s unscaled harmonic vibrations. The entropy of modes under about 100 cm⁻¹ is damped by Grimme's formula. Only one conformer counts, so entropies and free energies of floppy molecules are rough. All the methods share these terms, and the spin–orbit shift.", "charges_and_bond_orders": "Intrinsic charges and spin populations come from the DFT code's own form of intrinsic atomic orbitals, and bond orders are Wiberg–Mayer indices in similar orbitals.", "spin_orbit_coupling": "Only degenerate radicals' first-order lowering is counted, from their PBE0 orbitals, or for a free atom from the DFT code's built-in PBE atom."}, "check_against_measurements": "This reaction counts as unchecked, as the check had too few cases like it. On 30 measured exchange enthalpies (nearly all the mean, per ligand, of replacing all of a centre's halides, methyls or hydrides with HF or water), ωB97M-V is off by a mean of 5 kJ/mol (11%), and passes the marks that were set beforehand.", "check_of_the_search": "Of 139 random reactions that were searched again, with 2.5 times the effort and other random starts, 0 of 263 species and 2 of 32 saddles came out over 4 kJ/mol lower. The largest fall in a barrier was 41 kJ/mol (13%). The reaction enthalpies moved by a mean of 0.1 kJ/mol (0.04%). That leaves out 1 whose repeat hadn't ended.", "products_less_reactants": {"enthalpy_at_298_K_kJ_per_mol": {"ωB97M-V": 1.4, "PBE0-D3(BJ)": -3.2, "r²SCAN-D4": -4.8, "ωB97M(2)": -0.5}, "agreement": "The 4 values leave its sign open, as at least one is within 4 kJ/mol of zero. They span 6 kJ/mol.", "its_parts_kJ_per_mol": {"ωB97M-V electronic energy": 1.0, "spin–orbit shift": 0.0, "PBE0-D3(BJ) zero-point energy": 3.6, "heating to 298 K": -3.2}, "PBE0-D3(BJ)_entropy_at_298_K_J_per_mol_K": 49, "ωB97M-V_Gibbs_energy_at_1_bar_kJ_per_mol": {"298 K": -13, "500 K": -24, "700 K": -35}, "D3(BJ)_dispersion's_part_of_PBE0's_value_kJ_per_mol": 26.4}, "barrier": {"path": "One step, in the reactant's spin, in which one molecule of the co-reactant binds to the centre, and passes a hydrogen to the leaving ligand's donor atom. No other mechanism was searched, and one may be faster. Any complex of the two reactants isn't calculated here. Where a Lewis acid meets a base such as NH3 or H2O, the barrier from their complex can be higher by 100 kJ/mol or more.", "search": "It's the lowest found in 48 tries with the learned potential OrbMol-v2, refined in PBE0-D3(BJ). It was followed downhill to both sides in PBE0-D3(BJ) too.", "check_against_measurements": "This kind of step is unchecked, as the check had no such case. A check on 9 measured activation energies (of β-hydride elimination from alkyls of B, Al and Ga, and of the decay of SiH4, Si2H6 and GeH4) missed its marks, as only 5 gave a saddle in PBE0. With ωB97M-V added for such saddles, 9 of the same cases give one, and ωB97M-V is off by a mean of 10 kJ/mol (6.3%), and most on Si2H6, whose saddle lies under its products. Its changes between like molecules are 83% off, and too few are clear for a verdict.", "from_the_separate_reactants_to_the_saddle_without_tunnelling": {"enthalpy_at_298_K_kJ_per_mol": {"ωB97M-V": 144.4, "PBE0-D3(BJ)": 134.6, "r²SCAN-D4": 126.7, "ωB97M(2)": 145.2}, "agreement": "The 4 values agree on its sign. They span 18 kJ/mol, or 13% of ωB97M-V's.", "its_parts_kJ_per_mol": {"ωB97M-V electronic energy": 150.4, "spin–orbit shift": 0.0, "PBE0-D3(BJ) zero-point energy": 0.3, "heating to 298 K": -6.3}, "PBE0-D3(BJ)_entropy_at_298_K_J_per_mol_K": -174, "ωB97M-V_Gibbs_energy_at_1_bar_kJ_per_mol": {"298 K": 196, "500 K": 230, "700 K": 262}, "D3(BJ)_dispersion's_part_of_PBE0's_value_kJ_per_mol": -19.4}, "saddle_in_PBE0-D3(BJ)": {"imaginary_wavenumber_cm⁻¹": 1148, "breaking": [{"bond": "N–H", "length_Å": 1.349, "order": 0.39}, {"bond": "Ge–N", "length_Å": 2.031, "order": 0.55}], "forming": [{"bond": "N–H", "length_Å": 1.216, "order": 0.48}, {"bond": "Ge–N", "length_Å": 2.209, "order": 0.4}], "moving_hydrogen's_intrinsic_charge_e": 0.29, "centre's_intrinsic_charge_e": 1.26, "atoms_Å": "Ge 0.000 0.000 0.000; C 1.252 2.750 -1.854; C -0.105 2.058 -1.871; N -0.058 0.618 -1.736; C 0.445 -0.108 -2.876; C -0.540 -0.156 -4.036; H 1.767 2.557 -0.912; H 1.137 3.831 -1.967; H 1.893 2.402 -2.668; H -0.640 2.326 -2.791; H -0.714 2.456 -1.054; H 0.667 -1.131 -2.574; H 1.401 0.304 -3.237; H -1.472 -0.631 -3.725; H -0.780 0.842 -4.406; H -0.123 -0.725 -4.871; C 2.668 0.109 2.689; C 2.200 1.067 1.604; N 0.774 1.024 1.339; C 0.087 2.211 1.820; C 0.057 2.344 3.334; H 2.490 -0.932 2.406; H 2.131 0.285 3.622; H 3.739 0.224 2.878; H 2.772 0.890 0.691; H 2.452 2.087 1.914; H 0.567 3.110 1.401; H -0.930 2.201 1.434; H 1.061 2.433 3.753; H -0.424 1.477 3.791; H -0.500 3.238 3.624; C 0.161 -4.077 1.367; C -0.155 -2.593 1.348; N -0.228 -2.019 0.006; C -1.319 -2.522 -0.826; C -0.878 -3.570 -1.833; H -0.640 -4.666 0.918; H 0.281 -4.419 2.397; H 1.086 -4.288 0.828; H 0.622 -2.050 1.893; H -1.092 -2.407 1.880; H -1.768 -1.677 -1.354; H -2.109 -2.924 -0.185; H -0.115 -3.173 -2.504; H -1.727 -3.884 -2.444; H -0.464 -4.454 -1.347; C -3.404 -0.839 1.998; C -2.259 0.150 1.817; N -1.805 0.333 0.460; C -2.832 0.691 -0.488; C -3.535 2.010 -0.189; H -4.321 -0.487 1.522; H -3.619 -0.974 3.060; H -3.168 -1.815 1.570; H -2.577 1.103 2.272; H -1.407 -0.175 2.420; H -2.369 0.746 -1.473; H -3.599 -0.097 -0.560; H -4.271 2.234 -0.965; H -4.066 1.983 0.766; H -2.822 2.836 -0.149; N 1.910 -1.029 -0.415; H 0.910 -1.935 -0.416; H 2.393 -0.706 -1.241; H 2.603 -1.160 0.308"}}, "rates": {"method": "Transition-state theory for this one path, with no tunnelling or recrossing, for a free precursor molecule in 100 Pa of the co-reactant. It's capped where the step or its reverse would outrun the collisions of hard spheres 5 Å across. Where the two bind by over about 90 kJ/mol, most of the precursor can be held as their complex, and reacts more slowly than this. It's the forward rate alone, in the high-pressure limit, so a small molecule at a reactor's pressure can be far slower, and a surface far faster. The rates aren't checked against measurements, and an error of 10 kJ/mol changes one 8-fold at 300 °C. The methods share their entropies, whose error can be tenfold too, and isn't in the spread.", "200 °C": {"log10_of_the_rate_per_s": {"ωB97M-V": -14.9, "PBE0-D3(BJ)": -13.8, "r²SCAN-D4": -12.9, "ωB97M(2)": -15.0}, "spread_across_methods_in_powers_of_ten": 2.0, "in_ωB97M-V": {"set_by": "the saddle", "ΔH_kJ_per_mol": 145, "log10_of_the_prefactor_of_exp(−ΔH/RT)_per_s": 1.1}}, "300 °C": {"log10_of_the_rate_per_s": {"ωB97M-V": -12.0, "PBE0-D3(BJ)": -11.1, "r²SCAN-D4": -10.4, "ωB97M(2)": -12.0}, "spread_across_methods_in_powers_of_ten": 1.7, "in_ωB97M-V": {"set_by": "the saddle", "ΔH_kJ_per_mol": 146, "log10_of_the_prefactor_of_exp(−ΔH/RT)_per_s": 1.3}}, "400 °C": {"log10_of_the_rate_per_s": {"ωB97M-V": -9.9, "PBE0-D3(BJ)": -9.1, "r²SCAN-D4": -8.5, "ωB97M(2)": -9.9}, "spread_across_methods_in_powers_of_ten": 1.4, "in_ωB97M-V": {"set_by": "the saddle", "ΔH_kJ_per_mol": 147, "log10_of_the_prefactor_of_exp(−ΔH/RT)_per_s": 1.5}}}, "species": [{"species": "Ge(NEt2)4", "name": "tetrakis(diethylamino)germane", "formula": "C16H40GeN4", "spin": "singlet", "starts_relaxed": {"by the learned potential": 56, "by DFT, until clearly higher": 2}, "in_PBE0-D3(BJ)": {"bonds_to_the_centre": [{"ligand": "NEt2", "count": 4, "distances_Å": {"Ge–N": 1.83}, "bond_order": 0.82, "relaxed_force_constant_N_per_m": 334, "ligand's_intrinsic_charge_e": -0.33}], "angles_degrees": {"N–Ge–N": [105, 111, 112, 114]}, "centre's_charge_e": {"intrinsic": 1.3, "Bader": 2.22}, "dipole_moment_D": 0.34, "highest_filled_level_eV": -5.85, "orbital_gap_eV": 5.64, "zero_point_energy_kJ_per_mol": 1464.8, "entropy_at_298_K_J_per_mol_K": 774, "strongest_harmonic_infrared_bands_[cm⁻¹,km/mol]": [[1051, 254], [1246, 144], [2948, 162], [3046, 242], [3121, 301]], "atoms_Å": "Ge 0.000 0.000 0.000; C 2.419 2.347 -1.732; C 0.959 1.934 -1.831; N 0.712 0.522 -1.603; C 0.476 -0.271 -2.791; C 1.712 -0.493 -3.647; H 2.802 2.162 -0.728; H 2.533 3.413 -1.948; H 3.039 1.787 -2.433; H 0.572 2.201 -2.823; H 0.378 2.537 -1.125; H -0.305 0.195 -3.415; H 0.081 -1.239 -2.477; H 2.099 0.446 -4.045; H 2.506 -0.965 -3.063; H 1.477 -1.140 -4.496; C 3.294 0.525 1.554; C 1.921 0.140 2.085; N 0.796 0.787 1.444; C 0.645 2.210 1.670; C 0.398 2.578 3.124; H 3.480 1.597 1.653; H 3.390 0.263 0.499; H 4.078 0.003 2.108; H 1.884 0.337 3.163; H 1.788 -0.938 1.982; H 1.513 2.779 1.303; H -0.209 2.548 1.078; H 1.252 2.339 3.760; H -0.473 2.049 3.516; H 0.216 3.651 3.213; C 1.370 -3.615 -1.214; C 1.451 -2.437 -0.255; N 0.172 -1.817 0.022; C -0.782 -2.595 0.784; C -0.453 -2.759 2.262; H 0.771 -4.431 -0.806; H 2.369 -4.010 -1.410; H 0.928 -3.315 -2.165; H 2.104 -1.674 -0.688; H 1.949 -2.770 0.668; H -0.890 -3.583 0.324; H -1.759 -2.115 0.687; H 0.513 -3.247 2.408; H -1.210 -3.370 2.760; H -0.419 -1.787 2.759; C -3.240 1.831 1.595; C -2.429 0.562 1.389; N -1.754 0.488 0.113; C -2.595 0.305 -1.054; C -2.811 1.567 -1.875; H -2.610 2.715 1.490; H -3.686 1.841 2.593; H -4.053 1.908 0.870; H -1.671 0.490 2.172; H -3.096 -0.306 1.523; H -2.169 -0.467 -1.706; H -3.565 -0.093 -0.728; H -3.458 1.367 -2.733; H -3.267 2.355 -1.276; H -1.858 1.943 -2.249"}}, {"species": "NH3", "name": "ammonia", "formula": "H3N", "smiles": "N", "spin": "singlet"}, {"species": "Ge(NH2)(NEt2)3", "name": "aminotris(diethylamino)germane", "formula": "C12H32GeN4", "spin": "singlet", "starts_relaxed": {"by the learned potential": 76, "by DFT, until clearly higher": 2}, "in_PBE0-D3(BJ)": {"bonds_to_the_centre": [{"ligand": "NH2", "count": 1, "distances_Å": {"Ge–N": 1.833}, "bond_order": 0.85, "relaxed_force_constant_N_per_m": 311, "ligand's_intrinsic_charge_e": -0.34}, {"ligand": "NEt2", "count": 3, "distances_Å": {"Ge–N": 1.821}, "bond_order": 0.84, "relaxed_force_constant_N_per_m": 343, "ligand's_intrinsic_charge_e": -0.32}], "angles_degrees": {"N–Ge–N": [104, 105, 111, 112, 113]}, "centre's_charge_e": {"intrinsic": 1.31, "Bader": 2.21}, "dipole_moment_D": 0.62, "highest_filled_level_eV": -5.94, "orbital_gap_eV": 5.67, "zero_point_energy_kJ_per_mol": 1166.5, "entropy_at_298_K_J_per_mol_K": 682, "strongest_harmonic_infrared_bands_[cm⁻¹,km/mol]": [[539, 177], [1046, 179], [1227, 177], [3045, 174], [3119, 230]], "atoms_Å": "Ge 0.000 0.000 0.000; N -1.373 0.895 -0.821; H -2.218 0.958 -0.271; H -1.606 0.565 -1.746; C 1.694 1.454 -3.274; C 1.638 1.539 -1.756; N 1.411 0.255 -1.123; C 2.554 -0.628 -1.039; C 3.568 -0.269 0.039; H 1.887 2.437 -3.709; H 2.484 0.781 -3.612; H 0.746 1.082 -3.668; H 0.827 2.213 -1.474; H 2.565 2.000 -1.385; H 2.191 -1.644 -0.863; H 3.054 -0.659 -2.014; H 3.971 0.735 -0.108; H 4.409 -0.967 0.026; H 3.107 -0.305 1.028; C -0.223 -3.013 -1.909; C -1.083 -2.495 -0.763; N -0.368 -1.769 0.265; C 0.464 -2.558 1.150; C -0.329 -3.405 2.135; H -0.834 -3.556 -2.635; H 0.549 -3.698 -1.553; H 0.271 -2.186 -2.423; H -1.858 -1.836 -1.166; H -1.623 -3.331 -0.304; H 1.145 -3.214 0.586; H 1.102 -1.871 1.711; H -0.968 -2.776 2.757; H -0.964 -4.132 1.626; H 0.347 -3.961 2.788; C 0.238 3.175 1.628; C 1.059 1.902 1.788; N 0.314 0.664 1.673; C -0.654 0.398 2.719; C -0.014 0.048 4.053; H 0.881 4.055 1.692; H -0.522 3.267 2.406; H -0.269 3.187 0.661; H 1.847 1.887 1.032; H 1.578 1.922 2.754; H -1.341 1.245 2.863; H -1.273 -0.443 2.395; H -0.781 -0.177 4.798; H 0.588 0.871 4.443; H 0.634 -0.825 3.951"}}, {"species": "HNEt2", "name": "diethylamine", "formula": "C4H11N", "smiles": "CCNCC", "spin": "singlet"}], "run_times": ["search over shapes, conformers and spins, with the learned potential OrbMol-v2, 4 runs (4 to 61 atoms): 11 to 2,313 s each on 4 vCPUs (AMD EPYC).", "PBE0-D3(BJ) relaxations and vibrations, in the DFT code, 2 runs (49 to 61 atoms): 634 to 993 s each on 32 vCPUs (AMD EPYC).", "single points in four functionals, with PBE0's charges and bond orders, in the DFT code, 3 runs (49 to 65 atoms): 274 to 567 s each on 32 vCPUs (AMD EPYC).", "PBE0-D3(BJ) relaxations and vibrations, in the DFT code, 2 runs (4 to 16 atoms): 7 to 40 s each on 4 vCPUs (AMD EPYC).", "single points in four functionals, with PBE0's charges and bond orders, in the DFT code, 2 runs (4 to 16 atoms): 15 to 66 s each on 4 vCPUs (AMD EPYC).", "search for the saddle point, with the learned potential OrbMol-v2 (65 atoms): 5,619 s on 4 vCPUs (AMD EPYC).", "PBE0-D3(BJ) saddle search and vibrations, in the DFT code (65 atoms): 1,816 s on 32 vCPUs (AMD EPYC)."]}